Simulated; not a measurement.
{"formula": "Y2Hf2O5S2", "space_group": "I4/mmm", "property": "electric field gradients and quadrupole couplings", "method": {"name": "r²SCAN", "program": "dft", "known_error": "In our tests on 74 crystals, 83 quadrupole couplings of various elements lay typically 10% from the measured ones, and within 25% four times in five, though small ones can be far off."}, "notes": ["The gradients are for atoms at rest. Vzz is the tensor's principal value of largest size. A coupling is the size of eQVzz/h, for the isotope's tabulated quadrupole moment Q (Stone, IAEA, INDC(NDS)-0833, 2021). A site's number counts its element's sites in the structure's order.", "Spin–orbit coupling is left out, which can move the gradients at and beside Hf. In our tests it moved some heavy elements' by next to nothing, and Bi's in Bi₂Se₃ by over half.", "The remaining notes are on the crystal's structure and ground state.", "The gap in r²SCAN is typically 20 to 30% too narrow, by our tests."], "caution": "Some of these results are doubtful; see the notes after them.", "values": {"sites": {"Y": {"Vzz_1e21_V_per_m2": 0.52, "asymmetry": 0.0}, "Hf": {"Vzz_1e21_V_per_m2": 12.7, "asymmetry": 0.0, "isotope": "177Hf", "quadrupole_coupling_size_MHz": 1032, "highest_NQR_line_MHz": 221}, "O1": {"Vzz_1e21_V_per_m2": 0.29, "asymmetry": 0.0, "Vzz_axis": "along c (towards a neighbouring Hf)", "isotope": "17O", "quadrupole_coupling_size_MHz": 0.18, "highest_NQR_line_MHz": 0.054}, "O2": {"Vzz_1e21_V_per_m2": 0.44, "asymmetry": 0.92, "Vzz_axis": "at right angles to c", "isotope": "17O", "quadrupole_coupling_size_MHz": 0.275, "highest_NQR_line_MHz": 0.074}, "S": {"Vzz_1e21_V_per_m2": -0.68, "asymmetry": 0.0, "isotope": "33S", "quadrupole_coupling_size_MHz": 1.14, "highest_NQR_line_MHz": 0.569}}}, "structure": {"cell": {"a": 3.91, "c": 23.669}, "sites": [["Y", "4e", 0, 0, 0.328], ["Hf", "4e", 0, 0, 0.0821], ["O", "2a", 0, 0, 0], ["O", "8g", 0, 0.5, 0.1071], ["S", "4e", 0, 0, 0.2073]], "relaxed_in": "r²SCAN", "starting_structure": "a calculated one from the Alexandria database"}, "ground_state": {"method": "r²SCAN", "program": "dft", "energy_above_hull_meV_per_atom": 26, "magnetic_order": "none"}, "notes_on_the_results": {"notes": ["By Löwdin's projections, O1's p orbital along the axis of Vzz holds 1.61 electrons, and the two across it 1.68 each on average; O2's p orbital along the axis of Vzz holds 1.64 electrons, and the two across it 1.69 each on average. These counts move charge from anions to cations, so they compare only between sites with like neighbours, and to about 0.03 electron. In our tests an imbalance of under 0.2 electron followed the gradient poorly.", "Where the asymmetry is near 1, Vzz's sign and axis say little."]}, "run_times": {"this_property": ["r²SCAN single point with electric field gradients (11 atoms, 200 k-points): 10 s on 4 vCPUs (AMD EPYC).", "r²SCAN single point (11 atoms, 200 k-points): 12 s on 4 vCPUs (AMD EPYC).", "Together these used 88 vCPU-seconds."]}}